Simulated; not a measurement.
{"material": "amorphous HfO₂", "defect": "interstitial C", "method": "These results are calculated by density functional theory, in the hybrid HSE06 unless a key names another functional. The film is modelled by 6 periodic cells, with no surface, which were chosen from 12 for a low energy and a wide gap. First the learned potential PET-MAD-S 1.6 quenched them from the melt at about 70 K/ps, with springs to keep hot anions from pairing. r²SCAN then aged each by keeping whichever of over 100 local disturbances lowered it, and r²SCAN+rVV10 relaxed it to zero stress. Plain r²SCAN then relaxed its atoms once more. Each site is a random hollow of a cell. The film only relaxes about the defect, and isn't melted or annealed with it, so an impurity that was there during growth may be bonded otherwise. The search can move the defect by a bond or more, and to another place at each charge. Our plane-wave PAW DFT code relaxed each charge at fixed volume and spin, first in r²SCAN (500 eV) from distorted starts and from the neighbouring charges' structures, and then in HSE06 (450 eV) from the best of those, at Γ. Spin–orbit coupling and zero-point motion are left out. Charged cells have Kumagai and Oba's correction, and vertical levels that of Gake et al., both in our own code, with the film's dielectric constants from perturbation theory in r²SCAN, at Γ in one to three of its cells.", "known_error": "In our tests, mostly on vacancies, H and main-group guests in oxides and nitrides, a site's thermodynamic level in HSE06 moved by 0.05 eV in VASP at the same structures (root mean square), by 0.2 in a cell four times as large, and by 0.2 with 60% more starts, which moved a mean of six sites by 0.1. Most hardly moved, and a few by 1 eV or more. Those starts moved HSE06's vertical levels by 0.4 eV, and formation energies in both HSE06 and r²SCAN by 0.2, apart from two sites in Si₃N₄. Where we compared them, HSE06's gaps of such cells lay from about 1.5 eV under measured ones (SiO₂ and AlN) to about 1 over (Nb₂O₅), so whether a level near an edge is in a real film's gap isn't settled.", "check_against_measurements": "In HSE06, eleven vertical levels in amorphous oxides were 0.9 eV from measured absorption, photoemission and detrapping energies (root mean square), which misses our bar of 0.6, though an absorption also has the attraction that these leave out. The error in a change was 1.2 eV, against 2.1 for predicting none. HSE06's thermodynamic levels in two silicate glasses failed against redox potentials in melts: under 80% of pairs were in order, and changes were worse than predicting none. A melt compensates each charge and these cells don't, and the errors follow the defect's charge, by about 1 eV for each unit.", "definitions": "A level is the Fermi level at which two relaxed charges are equal in energy, whatever barrier lies between them. A vertical level keeps the atoms of its first charge, and has no attraction between electron and hole. Each method's edges are its own highest filled and lowest empty levels of the same cell with nothing added. They can be tail states, and they and the film's own traps can lie on the miscoordinated atoms that a fast quench leaves. U is the level at which a charge gains an electron less that at which it loses one. It is given only at sites where every carrier is on or beside the defect, and the spin on the C changes in both steps with no bond between anions made or broken, so its mean needn't be the difference of the mean levels. A carrier counts as spread if under about half of it lies in a sphere of 15 atoms' volume. So small a cell can't hold a shallow, hydrogen-like state. A state with no unpaired electron is spin-restricted. Each method has its own state of each charge, which is the lowest that it found, except that one with a spread carrier has to be 0.7 eV lower to count, and one with a carrier trapped elsewhere 0.5 eV. Charges that weren't tried can be lower, as the film itself can trap further carriers. A bond is any contact within 0.45 Å of the covalent radii's sum that no third atom bridges at over 80°. Formation energies have the Fermi level at the method's own valence edge, and exchange atoms with graphite. They leave out what the glass itself gained, where undoing the defect shows a gain. If the C held all the change, its formal valence would be the charge. An atom's spin or share is that in its Voronoi cell.", "charges_tried": ["+4", "+3", "+2", "+1", "0", "−1", "−2", "−3", "−4"], "site": "3 of 6", "place_angstrom": [10.03, 2.42, 2.53], "the_host_cells_atoms_by_number_of_bonds_in_r2scan": {"Hf": {"5": 1, "6": 13, "7": 21, "8": 1}, "O": {"2": 1, "3": 49, "4": 21, "5": 1}}, "structure_before_relaxing_made_from_the_r2scan_host": {"lattice_angstrom": [[10.938, -0.028, -0.03], [-0.025, 11.198, -0.152], [-0.032, -0.155, 10.97]], "positions_angstrom": {"Hf1": [6.68, 6.66, 3.52], "Hf2": [5.98, 1.16, 1.39], "Hf3": [10.53, 9.28, 6.73], "Hf4": [8.79, 0.35, 9.76], "Hf5": [5.12, 8.15, 1.07], "Hf6": [5.06, 5.29, 9.14], "Hf7": [2.03, 9.23, 1.51], "Hf8": [10.78, 1.2, 7.3], "Hf9": [0.88, 11.02, 4.26], "Hf10": [2.1, 4.07, 8.31], "Hf11": [7.64, 8.37, 9.2], "Hf12": [6.44, 10.15, 6.79], "Hf13": [2.28, 2.23, 1.56], "Hf14": [10.41, 8.07, 0.11], "Hf15": [1.04, 5.84, 5.53], "Hf16": [5.57, 2.1, 8.78], "Hf17": [10.15, 6.3, 8.27], "Hf18": [4.31, 5.18, 5.21], "Hf19": [4.87, 4.41, 1.29], "Hf20": [6.79, 6.37, 6.71], "Hf21": [10.22, 4.42, 2.96], "Hf22": [9.7, 7.99, 3.35], "Hf23": [2.2, 5.89, 10.92], "Hf24": [1.15, -0.02, 10.28], "Hf25": [4.48, 10.11, 9.85], "Hf26": [7.17, 3.62, 3.73], "Hf27": [3.73, 8.35, 4.34], "Hf28": [1.99, 2.65, 5.27], "Hf29": [8.8, 1.16, 4.87], "Hf30": [8.14, 5.59, 0.51], "Hf31": [3.17, 10.43, 6.83], "Hf32": [6.45, 10.24, 3.34], "Hf33": [9.12, 10.87, 1.59], "Hf34": [5.0, 1.33, 5.14], "Hf35": [8.44, 3.49, 8.12], "Hf36": [10.64, 3.07, 10.77], "O37": [4.13, 3.11, 4.81], "O38": [10.12, 0.3, 3.44], "O39": [2.72, 10.81, 8.86], "O40": [5.93, 8.7, 10.24], "O41": [3.45, 8.84, 10.97], "O42": [2.77, 8.72, 6.07], "O43": [6.44, 3.84, 8.11], "O44": [6.55, 6.6, 8.76], "O45": [6.88, 2.2, 5.1], "O46": [9.47, 10.98, 6.2], "O47": [2.85, 4.48, 1.15], "O48": [9.28, 4.02, 1.08], "O49": [10.67, 6.25, 3.95], "O50": [9.57, 6.83, 1.56], "O51": [7.49, 10.39, 8.51], "O52": [5.23, 0.78, 10.31], "O53": [7.72, 0.53, 11.42], "O54": [2.3, 9.81, 3.5], "O55": [0.19, 7.32, 6.65], "O56": [2.79, 6.46, 4.64], "O57": [10.61, 10.83, 8.56], "O58": [3.47, 7.97, 2.3], "O59": [5.57, 10.28, 1.34], "O60": [8.95, 9.64, -0.3], "O61": [5.37, 0.91, 7.2], "O62": [8.14, 7.46, 4.57], "O63": [7.1, 8.33, 7.02], "O64": [10.7, 9.17, 4.68], "O65": [1.09, 4.36, 10.06], "O66": [9.1, 3.02, 3.86], "O67": [0.47, 6.8, 9.77], "O68": [8.19, 9.33, 2.62], "O69": [4.89, 10.07, 5.2], "O70": [5.29, 7.09, 5.11], "O71": [1.27, 7.32, 1.15], "O72": [0.41, 4.92, 7.39], "O73": [1.51, 1.97, 10.61], "O74": [8.54, 5.43, 7.22], "O75": [4.37, 6.29, 0.14], "O76": [7.69, 0.67, 2.88], "O77": [10.01, 2.09, 9.04], "O78": [4.01, 3.38, 8.98], "O79": [9.32, 4.5, 9.63], "O80": [0.77, 4.07, 4.46], "O81": [5.13, 5.16, 3.13], "O82": [9.46, 8.28, 8.15], "O83": [4.26, 2.41, 1.27], "O84": [7.54, 1.86, 9.11], "O85": [6.68, 6.8, 1.4], "O86": [0.9, 9.48, -0.3], "O87": [7.26, 10.9, 5.1], "O88": [6.61, 5.03, 5.09], "O89": [9.15, 2.34, 6.62], "O90": [2.61, 4.49, 6.27], "O91": [5.66, 8.41, 3.12], "O92": [1.95, 1.58, 3.46], "O93": [3.05, 0.81, 5.67], "O94": [2.23, 11.33, 0.97], "O95": [5.2, 0.71, 3.31], "O96": [0.23, 1.56, 5.35], "O97": [3.02, 5.78, 8.99], "O98": [1.09, 10.68, 6.47], "O99": [4.92, 5.58, 7.08], "O100": [10.31, 0.84, 0.31], "O101": [0.56, 3.38, 1.78], "O102": [10.72, 9.29, 1.93], "O103": [6.3, 4.62, -0.23], "O104": [8.11, 5.24, 2.87], "O105": [4.79, 9.66, 7.92], "O106": [6.48, 3.09, 1.97], "O107": [8.74, 6.89, 10.13], "O108": [1.59, 2.31, 7.4], "C109": [10.03, 2.42, 2.53]}}, "gap_in_hse06_ev": 5.76, "gap_in_r2scan_ev": 4.62, "levels": [{"charges": "+4/+3", "above_valence_edge_in_hse06_ev": 3.62, "below_conduction_edge_in_hse06_ev": 2.14, "above_valence_edge_in_r2scan_ev": 2.76}, {"charges": "+3/+2", "above_valence_edge_in_hse06_ev": 1.59, "below_conduction_edge_in_hse06_ev": 4.17, "above_valence_edge_in_r2scan_ev": 0.64}, {"charges": "+2/+1", "above_valence_edge_in_hse06_ev": 3.9, "below_conduction_edge_in_hse06_ev": 1.86, "above_valence_edge_in_r2scan_ev": 3.02}, {"charges": "+1/0", "above_valence_edge_in_hse06_ev": 4.3, "below_conduction_edge_in_hse06_ev": 1.46, "above_valence_edge_in_r2scan_ev": 3.43, "notes_on_hse06": ["Here neither charge is the lowest anywhere in the gap."]}, {"charges": "0/−1", "above_valence_edge_in_hse06_ev": 3.46, "below_conduction_edge_in_hse06_ev": 2.29, "above_valence_edge_in_r2scan_ev": 2.61, "notes_on_hse06": ["Here neither charge is the lowest anywhere in the gap."]}, {"charges": "−1/−2", "above_valence_edge_in_hse06_ev": 3.72, "below_conduction_edge_in_hse06_ev": 2.03, "above_valence_edge_in_r2scan_ev": 2.92}, {"charges": "−2/−3", "above_valence_edge_in_hse06_ev": 4.61, "below_conduction_edge_in_hse06_ev": 1.15, "above_valence_edge_in_r2scan_ev": 3.61}, {"charges": "−3/−4", "above_valence_edge_in_hse06_ev": 3.79, "below_conduction_edge_in_hse06_ev": 1.97, "above_valence_edge_in_r2scan_ev": 3.02}, {"charges": "+4/+2", "above_valence_edge_in_hse06_ev": 2.6, "below_conduction_edge_in_hse06_ev": 3.15, "above_valence_edge_in_r2scan_ev": 1.7}, {"charges": "+1/−1", "above_valence_edge_in_hse06_ev": 3.88, "below_conduction_edge_in_hse06_ev": 1.88, "above_valence_edge_in_r2scan_ev": 3.02, "notes_on_hse06": ["Here neither charge is the lowest anywhere in the gap."]}, {"charges": "−2/−4", "above_valence_edge_in_hse06_ev": 4.2, "below_conduction_edge_in_hse06_ev": 1.56, "above_valence_edge_in_r2scan_ev": 3.32}, {"charges": "+2/−2", "above_valence_edge_in_hse06_ev": 3.85, "below_conduction_edge_in_hse06_ev": 1.91, "above_valence_edge_in_r2scan_ev": 3.0}], "vertical_levels": [{"from_charge": "+4", "to_charge": "+3", "above_valence_edge_in_hse06_ev": 5.11, "below_conduction_edge_in_hse06_ev": 0.65}, {"from_charge": "+3", "to_charge": "+4", "above_valence_edge_in_hse06_ev": 1.46, "below_conduction_edge_in_hse06_ev": 4.3}, {"from_charge": "+3", "to_charge": "+2", "above_valence_edge_in_hse06_ev": 4.82, "below_conduction_edge_in_hse06_ev": 0.94}, {"from_charge": "+2", "to_charge": "+1", "above_valence_edge_in_hse06_ev": 5.05, "below_conduction_edge_in_hse06_ev": 0.71}, {"from_charge": "+1", "to_charge": "+2", "above_valence_edge_in_hse06_ev": 2.63, "below_conduction_edge_in_hse06_ev": 3.13}, {"from_charge": "+1", "to_charge": "0", "above_valence_edge_in_hse06_ev": 5.49, "below_conduction_edge_in_hse06_ev": 0.27}, {"from_charge": "0", "to_charge": "+1", "above_valence_edge_in_hse06_ev": 1.96, "below_conduction_edge_in_hse06_ev": 3.79}, {"from_charge": "0", "to_charge": "−1", "above_valence_edge_in_hse06_ev": 4.6, "below_conduction_edge_in_hse06_ev": 1.16}, {"from_charge": "−1", "to_charge": "0", "above_valence_edge_in_hse06_ev": 2.28, "below_conduction_edge_in_hse06_ev": 3.48}, {"from_charge": "−1", "to_charge": "−2", "above_valence_edge_in_hse06_ev": 5.18, "below_conduction_edge_in_hse06_ev": 0.58}, {"from_charge": "−2", "to_charge": "−1", "above_valence_edge_in_hse06_ev": 2.36, "below_conduction_edge_in_hse06_ev": 3.4}, {"from_charge": "−3", "to_charge": "−2", "above_valence_edge_in_hse06_ev": 2.34, "below_conduction_edge_in_hse06_ev": 3.41}, {"from_charge": "−3", "to_charge": "−4", "above_valence_edge_in_hse06_ev": 4.98, "below_conduction_edge_in_hse06_ev": 0.78}, {"from_charge": "−4", "to_charge": "−3", "above_valence_edge_in_hse06_ev": 2.71, "below_conduction_edge_in_hse06_ev": 3.05}], "u_by_charge_in_hse06_ev": {"+3": -2.03, "+2": 2.31, "+1": 0.4, "0": -0.83, "−1": 0.26, "−2": 0.88, "−3": -0.82}, "states_in_hse06": [{"charge": "+4", "unpaired_electrons": 0, "lowest_of_the_charges_tried_at_fermi_levels": "below 2.60 eV", "formation_energy_in_r2scan_ev": -5.08, "correction_included_in_hse06_ev": 1.58, "bonds_of_the_added_C": "O at 1.24, O at 1.28, O at 1.30 Å", "unpaired_electrons_tried_in_either_method": [0], "starts": {"HSE06": 1, "r²SCAN": 13}, "largest_force_ev_per_angstrom": 0.031, "relaxed_positions_of_atoms_that_moved_over_0.15_angstrom": {"Hf3": [10.46, 9.36, 6.83], "Hf4": [8.68, 0.26, 9.66], "Hf5": [5.11, 7.97, 1.01], "Hf6": [4.87, 5.2, 9.07], "Hf9": [1.3, 10.7, 4.6], "Hf10": [1.95, 4.01, 8.31], "Hf11": [7.59, 8.19, 9.22], "Hf12": [6.37, 9.97, 6.78], "Hf13": [2.51, 2.21, 1.23], "Hf17": [10.26, 6.42, 8.21], "Hf20": [6.79, 6.18, 6.84], "Hf21": [10.18, 4.49, 3.23], "Hf23": [2.03, 5.8, 10.93], "Hf25": [4.64, 10.07, 9.82], "Hf29": [8.61, 1.24, 5.02], "Hf30": [8.38, 5.59, 0.69], "Hf31": [3.22, 10.55, 6.95], "Hf36": [10.52, 2.92, 10.79], "O37": [4.07, 3.01, 4.91], "O38": [10.82, 0.54, 2.95], "O42": [2.56, 9.17, 5.65], "O44": [6.45, 6.45, 8.9], "O45": [6.83, 2.31, 5.2], "O47": [2.75, 4.33, 1.13], "O48": [10.13, 4.54, 1.25], "O50": [9.41, 7.09, 1.61], "O51": [7.29, 10.23, 8.58], "O53": [7.84, 0.66, 11.41], "O54": [2.49, 9.91, 3.25], "O59": [5.77, 10.38, 1.37], "O61": [5.1, 0.71, 7.26], "O63": [7.11, 8.16, 7.08], "O64": [10.74, 9.31, 4.74], "O65": [0.84, 4.31, 10.03], "O68": [8.31, 9.45, 2.69], "O69": [4.99, 9.95, 5.04], "O73": [1.54, 2.02, 10.44], "O74": [8.59, 5.42, 7.49], "O76": [7.98, 0.68, 3.01], "O78": [3.85, 3.31, 8.49], "O79": [8.78, 4.01, 10.16], "O81": [5.22, 4.93, 3.23], "O83": [4.39, 2.41, 1.38], "O84": [7.46, 1.67, 8.81], "O85": [6.52, 6.33, 1.33], "O87": [7.07, 11.06, 5.2], "O91": [5.8, 8.35, 2.95], "O92": [1.81, 1.61, 3.27], "O93": [2.99, 0.71, 5.53], "O95": [5.42, 0.86, 3.32], "O96": [0.31, 1.34, 5.27], "O97": [2.86, 5.68, 9.04], "O98": [1.1, 10.7, 6.76], "O100": [10.33, 0.86, 0.16], "O101": [0.34, 2.55, 2.0], "O103": [5.56, 3.91, -0.59], "O105": [4.7, 9.44, 7.86], "O106": [6.69, 3.22, 1.78], "C109": [11.55, 1.53, 2.74]}}, {"charge": "+3", "unpaired_electrons": 1, "carriers": "on or beside the defect", "formation_energy_in_r2scan_ev": -2.32, "correction_included_in_hse06_ev": 0.91, "bonds_of_the_added_C": "O at 1.31, O at 1.35, O at 1.37 Å", "atoms_with_most_spin": [{"atom": "C109", "spin": 0.49}, {"atom": "O38", "spin": 0.11, "from_the_added_atom_angstrom": 1.3, "bonds": "C at 1.31, Hf at 2.18, Hf at 2.41 Å"}], "other_minima": [{"uncorrected_energy_over_this_in_hse06_ev": 0.38, "unpaired_electrons": 1}], "unpaired_electrons_tried_in_either_method": [1], "starts": {"HSE06": 2, "r²SCAN": 28}, "largest_force_ev_per_angstrom": 0.014, "relaxed_positions_of_atoms_that_moved_over_0.15_angstrom": {"Hf5": [5.14, 7.99, 1.01], "Hf6": [4.89, 5.2, 9.09], "Hf9": [1.25, 10.78, 4.52], "Hf12": [6.37, 10.01, 6.81], "Hf13": [2.46, 2.15, 1.3], "Hf17": [10.26, 6.45, 8.19], "Hf20": [6.79, 6.19, 6.85], "Hf21": [10.21, 4.43, 3.18], "Hf23": [2.05, 5.79, 10.93], "Hf29": [8.64, 1.24, 5.01], "Hf30": [8.39, 5.62, 0.68], "Hf36": [10.55, 2.96, 10.83], "O38": [10.81, 0.54, 2.94], "O42": [2.55, 9.13, 5.65], "O44": [6.47, 6.46, 8.91], "O47": [2.74, 4.3, 1.13], "O48": [10.17, 4.66, 1.2], "O50": [9.38, 7.13, 1.59], "O51": [7.38, 10.25, 8.55], "O54": [2.48, 9.93, 3.24], "O55": [0.26, 7.46, 6.65], "O59": [5.71, 10.34, 1.38], "O61": [5.12, 0.74, 7.25], "O63": [7.08, 8.17, 7.09], "O64": [10.73, 9.34, 4.71], "O65": [0.87, 4.31, 10.0], "O68": [8.32, 9.45, 2.7], "O69": [4.96, 9.97, 5.08], "O74": [8.6, 5.42, 7.5], "O75": [4.27, 6.17, 0.16], "O76": [7.98, 0.67, 3.02], "O78": [3.85, 3.32, 8.49], "O79": [8.77, 4.02, 10.18], "O81": [5.23, 4.95, 3.22], "O83": [4.37, 2.37, 1.4], "O84": [7.46, 1.69, 8.86], "O85": [6.55, 6.39, 1.32], "O87": [7.09, 11.04, 5.19], "O91": [5.81, 8.35, 2.97], "O92": [1.83, 1.69, 3.32], "O93": [2.98, 0.72, 5.5], "O94": [2.44, 11.31, 0.72], "O95": [5.42, 0.83, 3.32], "O96": [0.27, 1.4, 5.27], "O97": [2.89, 5.7, 9.04], "O98": [1.09, 10.74, 6.69], "O101": [0.24, 2.71, 2.08], "O103": [5.56, 3.89, -0.58], "O105": [4.7, 9.48, 7.88], "O106": [6.66, 3.18, 1.8], "C109": [11.61, 1.51, 2.58]}}, {"charge": "+2", "unpaired_electrons": 0, "carriers": "on or beside the defect", "lowest_of_the_charges_tried_at_fermi_levels": "above 2.60 eV and below 3.85 eV", "formation_energy_in_r2scan_ev": -1.68, "correction_included_in_hse06_ev": 0.56, "bonds_of_the_added_C": "O at 1.27, O at 1.29, Hf at 2.36 Å", "unpaired_electrons_tried_in_either_method": [0, 2], "starts": {"HSE06": 1, "r²SCAN": 43}, "largest_force_ev_per_angstrom": 0.053, "relaxed_positions_of_atoms_that_moved_over_0.15_angstrom": {"Hf10": [2.23, 4.14, 8.25], "Hf13": [2.67, 1.7, 1.71], "Hf19": [5.07, 4.44, 1.21], "Hf21": [10.18, 4.56, 3.07], "Hf23": [2.31, 6.31, 10.68], "Hf25": [4.28, 10.09, 9.95], "Hf36": [10.8, 3.25, 10.73], "O41": [3.32, 8.42, 10.83], "O47": [2.88, 4.89, 1.34], "O48": [9.47, 4.0, 1.12], "O65": [1.35, 4.43, 10.08], "O67": [0.53, 6.93, 9.71], "O73": [1.43, 1.9, 11.11], "O75": [4.47, 6.17, 0.04], "O77": [10.18, 2.08, 9.15], "O79": [9.48, 4.53, 9.63], "O83": [4.35, 2.54, 1.12], "O92": [1.86, 1.44, 3.47], "O94": [2.72, 11.05, 0.65], "O95": [5.07, 0.77, 3.22], "O97": [3.14, 5.88, 8.81], "O100": [10.29, 0.65, 0.36], "O101": [0.85, 4.28, 1.75], "O103": [6.49, 4.63, -0.27], "O105": [4.75, 9.81, 7.98], "C109": [13.05, 3.96, 1.77]}}, {"charge": "+1", "unpaired_electrons": 1, "carriers": "on or beside the defect", "formation_energy_in_r2scan_ev": 1.34, "correction_included_in_hse06_ev": 0.18, "bonds_of_the_added_C": "O at 1.35, O at 1.37, Hf at 2.23 Å", "atoms_with_most_spin": [{"atom": "C109", "spin": 0.58}], "unpaired_electrons_tried_in_either_method": [1], "starts": {"HSE06": 1, "r²SCAN": 36}, "largest_force_ev_per_angstrom": 0.017, "relaxed_positions_of_atoms_that_moved_over_0.15_angstrom": {"Hf10": [2.22, 4.14, 8.24], "Hf13": [2.62, 1.78, 1.7], "Hf21": [10.19, 4.56, 3.05], "Hf23": [2.3, 6.21, 10.74], "Hf25": [4.26, 10.1, 9.96], "Hf36": [10.8, 3.26, 10.77], "O41": [3.33, 8.45, 10.85], "O47": [2.88, 4.88, 1.27], "O65": [1.33, 4.41, 10.06], "O73": [1.4, 1.87, 11.05], "O75": [4.48, 6.22, 0.04], "O77": [10.16, 2.07, 9.15], "O79": [9.47, 4.53, 9.63], "O83": [4.35, 2.52, 1.1], "O92": [1.84, 1.39, 3.47], "O94": [2.7, 11.06, 0.63], "O97": [3.13, 5.87, 8.84], "O100": [10.28, 0.62, 0.37], "O101": [0.8, 4.2, 1.74], "O105": [4.74, 9.81, 7.99], "C109": [13.07, 3.91, 1.86]}}, {"charge": "0", "unpaired_electrons": 0, "carriers": "on or beside the defect", "formation_energy_in_r2scan_ev": 4.77, "bonds_of_the_added_C": "O at 1.25, Hf at 2.37, Hf at 2.47 Å", "other_minima": [{"uncorrected_energy_over_this_in_hse06_ev": 0.12, "unpaired_electrons": 0}], "unpaired_electrons_tried_in_either_method": [0, 2], "starts": {"HSE06": 2, "r²SCAN": 38}, "largest_force_ev_per_angstrom": 0.011, "relaxed_positions_of_atoms_that_moved_over_0.15_angstrom": {"Hf13": [2.29, 2.02, 1.71], "Hf21": [10.41, 4.34, 2.94], "O47": [1.47, 5.14, 1.76], "O48": [9.51, 4.21, 1.06], "O61": [5.53, 0.94, 7.21], "O71": [1.2, 7.48, 1.12], "O92": [2.03, 1.39, 3.59], "O93": [3.18, 0.89, 5.87], "O101": [0.43, 2.88, 1.86], "C109": [13.46, 4.45, 1.65]}}, {"charge": "−1", "unpaired_electrons": 1, "carriers": "on or beside the defect", "formation_energy_in_r2scan_ev": 7.38, "correction_included_in_hse06_ev": 0.01, "bonds_of_the_added_C": "O at 1.34, Hf at 2.21, Hf at 2.37 Å", "atoms_with_most_spin": [{"atom": "C109", "spin": 0.56}, {"atom": "O47", "spin": 0.18, "from_the_added_atom_angstrom": 1.3, "bonds": "C at 1.34, Hf at 2.15, Hf at 2.29 Å"}], "unpaired_electrons_tried_in_either_method": [1, 3], "starts": {"HSE06": 1, "r²SCAN": 49}, "largest_force_ev_per_angstrom": 0.012, "relaxed_positions_of_atoms_that_moved_over_0.15_angstrom": {"Hf13": [2.28, 2.07, 1.66], "Hf21": [10.45, 4.38, 2.88], "O47": [1.39, 5.1, 1.78], "O48": [9.46, 4.19, 1.04], "O71": [1.21, 7.48, 1.12], "O92": [2.03, 1.43, 3.56], "O93": [3.18, 0.89, 5.84], "O101": [0.38, 2.84, 1.84], "C109": [13.47, 4.4, 1.62]}}, {"charge": "−2", "unpaired_electrons": 0, "carriers": "on or beside the defect", "lowest_of_the_charges_tried_at_fermi_levels": "above 3.85 eV and below 4.20 eV", "formation_energy_in_r2scan_ev": 10.31, "correction_included_in_hse06_ev": 0.2, "bonds_of_the_added_C": "O at 1.60, Hf at 2.15, Hf at 2.17, Hf at 2.29 Å", "unpaired_electrons_tried_in_either_method": [0, 2], "starts": {"HSE06": 1, "r²SCAN": 46}, "largest_force_ev_per_angstrom": 0.02, "relaxed_positions_of_atoms_that_moved_over_0.15_angstrom": {"Hf6": [4.98, 5.2, 9.05], "Hf13": [2.17, 2.13, 1.6], "Hf19": [4.69, 4.31, 1.28], "Hf30": [8.39, 5.7, 0.7], "O47": [2.66, 4.41, 1.28], "O48": [10.34, 5.04, 1.06], "O50": [9.36, 7.31, 1.62], "O61": [5.26, 0.81, 7.26], "O65": [1.2, 4.27, 9.98], "O68": [8.22, 9.45, 2.77], "O78": [3.91, 3.31, 8.37], "O79": [9.69, 4.52, 9.43], "O80": [0.9, 4.1, 4.36], "O83": [4.16, 2.33, 1.45], "O84": [7.46, 1.62, 8.76], "O85": [6.6, 6.6, 1.34], "O87": [7.17, 11.03, 5.16], "O101": [0.26, 2.93, 1.85], "O102": [10.8, 9.42, 1.97], "O103": [5.41, 3.87, -0.55], "O104": [8.24, 5.17, 2.78], "C109": [8.53, 4.03, -0.67]}}, {"charge": "−3", "unpaired_electrons": 1, "carriers": "on or beside the defect", "formation_energy_in_r2scan_ev": 13.91, "correction_included_in_hse06_ev": 0.5, "bonds_of_the_added_C": "Hf at 2.09, Hf at 2.23, Hf at 2.37, Hf at 2.38 Å", "atoms_with_most_spin": [{"atom": "C109", "spin": 0.68}], "other_minima": [{"uncorrected_energy_over_this_in_hse06_ev": 0.07, "unpaired_electrons": 1}], "unpaired_electrons_tried_in_either_method": [1], "starts": {"HSE06": 2, "r²SCAN": 34}, "largest_force_ev_per_angstrom": 0.025, "relaxed_positions_of_atoms_that_moved_over_0.15_angstrom": {"Hf1": [6.71, 6.56, 3.4], "Hf5": [5.09, 7.92, 1.0], "Hf6": [4.93, 5.22, 9.03], "Hf10": [2.04, 4.1, 8.17], "Hf16": [5.53, 2.22, 8.89], "Hf19": [4.72, 4.37, 1.28], "Hf21": [10.41, 4.33, 2.86], "Hf23": [1.88, 5.72, 10.98], "Hf26": [7.37, 3.58, 3.65], "Hf30": [8.58, 5.52, 0.65], "O47": [2.69, 4.34, 1.23], "O48": [10.83, 5.2, 1.0], "O50": [9.33, 7.23, 1.58], "O65": [1.05, 4.2, 9.88], "O68": [8.24, 9.47, 2.72], "O69": [5.01, 9.98, 5.11], "O72": [0.36, 4.93, 7.24], "O75": [4.24, 6.2, 0.18], "O78": [3.9, 3.33, 8.42], "O79": [8.98, 3.42, 12.16], "O80": [0.91, 4.07, 4.34], "O81": [4.94, 5.33, 3.07], "O84": [7.51, 1.8, 8.94], "O85": [6.63, 6.4, 1.25], "O88": [6.61, 5.01, 4.94], "O91": [5.83, 8.34, 2.92], "O92": [2.01, 1.46, 3.52], "O101": [0.43, 2.9, 1.89], "O103": [5.53, 3.94, -0.56], "O104": [8.31, 5.25, 2.9], "O106": [6.39, 3.2, 2.01], "C109": [9.22, 4.69, -1.32]}}, {"charge": "−4", "unpaired_electrons": 0, "carriers": "on or beside the defect", "lowest_of_the_charges_tried_at_fermi_levels": "above 4.20 eV", "formation_energy_in_r2scan_ev": 16.94, "correction_included_in_hse06_ev": 0.95, "bonds_of_the_added_C": "Hf at 2.04, Hf at 2.18, Hf at 2.20, Hf at 2.25 Å", "other_minima": [{"uncorrected_energy_over_this_in_hse06_ev": 0.32, "unpaired_electrons": 0}], "unpaired_electrons_tried_in_either_method": [0], "starts": {"HSE06": 2, "r²SCAN": 37}, "largest_force_ev_per_angstrom": 0.018, "relaxed_positions_of_atoms_that_moved_over_0.15_angstrom": {"Hf1": [6.7, 6.54, 3.36], "Hf5": [5.09, 7.92, 0.97], "Hf6": [4.95, 5.22, 8.99], "Hf10": [2.03, 4.1, 8.16], "Hf16": [5.53, 2.22, 8.88], "Hf17": [10.02, 6.1, 8.41], "Hf19": [4.72, 4.39, 1.26], "Hf21": [10.41, 4.35, 2.83], "Hf23": [1.87, 5.74, 10.96], "Hf26": [7.42, 3.57, 3.6], "Hf30": [8.61, 5.52, 0.59], "Hf34": [5.12, 1.45, 5.19], "O42": [2.94, 8.82, 6.11], "O45": [6.97, 2.33, 5.11], "O47": [2.69, 4.36, 1.22], "O48": [10.8, 5.25, 0.98], "O50": [9.31, 7.27, 1.61], "O55": [0.42, 7.43, 6.61], "O65": [1.05, 4.21, 9.88], "O66": [9.26, 2.98, 3.92], "O68": [8.24, 9.51, 2.75], "O69": [5.05, 9.96, 5.06], "O74": [8.5, 5.42, 7.06], "O75": [4.22, 6.21, 0.16], "O77": [10.05, 1.92, 9.07], "O78": [3.91, 3.33, 8.39], "O79": [8.97, 3.43, 12.18], "O80": [0.93, 4.08, 4.31], "O81": [4.91, 5.36, 3.04], "O82": [9.39, 8.15, 8.03], "O84": [7.51, 1.76, 8.96], "O85": [6.61, 6.37, 1.21], "O88": [6.6, 4.99, 4.88], "O91": [5.88, 8.34, 2.87], "O93": [3.2, 0.86, 5.73], "O101": [0.43, 2.94, 1.85], "O103": [5.51, 3.95, -0.58], "O104": [8.32, 5.26, 2.9], "O106": [6.37, 3.22, 1.99], "C109": [9.23, 4.64, -1.3]}}]}